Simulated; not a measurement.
{"formula": "Ba3YIn4", "space_group": "P4/mmm", "property": "orbital make-up of the electronic states", "method": {"name": "r²SCAN, with Löwdin's projections of the states", "program": "our DFT code", "known_error": "In our tests on 61 crystals, our DFT code and VASP agreed within 0.05 eV on a centre and 1 point on a share nine times in ten, but another choice of orbitals often changes a share by 10 to 60% of itself, and typically moves a centre by 0.1 eV, or by 0.3 for an early metal's d and 0.7 for a metal's p."}, "notes": ["Our DFT code projects the states on free atoms' orbitals, made orthogonal by Löwdin's method, and our own script averages over energy, so counts and shares are approximate.", "A shell's centre is the mean energy of the middle 80% of its filled states, over all its element's atoms, and its marks are the means around their 10% and 90% points. Its count includes its share of the bonds, so a formally empty shell has one too.", "Energies are from the Fermi level, and states are counted down to −17 eV. A shell may have gaps between its marks, so its centre is a mean and needn't be a level. Weight in a distant band can pull a mark far out, and the centre too.", "Densities of states are of both spins, and are converged to about 5%, except beside narrow peaks and in dips. Those at the Fermi level are averaged over about 0.1 eV, so beside a steep edge they take in its tail.", "The rest of the states lies in shells that aren't named, such as most elements' outer s, or in no orbital, as between the atoms. Most metals' empty p shells aren't projected on, so their neighbours' counts and shares take in part of that weight.", "The empty d shell of Ba is projected on for the shares, and not for the counts.", "The d shells of Ba and Y are wide enough to take in part of the neighbours' states, so their weight in the filled states and at the Fermi level can be too high.", "These states are calculated without spin–orbit coupling, which would split Ba 5p and In 5p."], "caution": "The crystal's structure or ground state is in some doubt; see the notes after the results.", "structure": {"cell": {"a": 4.067, "c": 17.039}, "sites": [["Ba", "1a", 0, 0, 0], ["Ba", "2g", 0, 0, 0.2659], ["Y", "1b", 0, 0, 0.5], ["In", "2h", 0.5, 0.5, 0.1305], ["In", "2h", 0.5, 0.5, 0.4059]], "relaxed_in": "r²SCAN", "starting_structure": "a calculated one from the Alexandria database"}, "values": {"filled_shells": {"Ba 5p": {"electrons_per_atom": 5.9, "centre_eV": -14.07, "lower_mark_eV": -14.5, "upper_mark_eV": -13.8}, "Y 4d": {"electrons_per_atom": 2.0, "centre_eV": -1.89, "lower_mark_eV": -5.3, "upper_mark_eV": -0.2}, "In 5s": {"electrons_per_atom": 1.5, "centre_eV": -5.11, "lower_mark_eV": -6.4, "upper_mark_eV": -3.2}, "In 5p": {"electrons_per_atom": 2.5, "centre_eV": -1.29, "lower_mark_eV": -5.0, "upper_mark_eV": -0.3}}, "states_at_the_fermi_level_per_eV_per_atom": 0.61, "mean_states_per_eV_per_atom_in_ranges_from_the_fermi_level": {"−1.5 to 0 eV": 0.81, "−0.3 to 0 eV": 0.65, "0 to 0.3 eV": 0.63, "0 to 1.5 eV": 0.77}, "shares_at_the_fermi_level_percent": {"In 5p": 44, "Ba 5d": 29, "Y 4d": 18, "In 5s": 3, "the rest": 5}, "states_at_the_fermi_level_per_eV_per_atom_of_its_element": {"Ba 5d": 0.47, "Y 4d": 0.9, "In 5s": 0.043, "In 5p": 0.54}}, "ground_state": {"method": "r²SCAN", "program": "our DFT code", "energy_above_hull_meV_per_atom": 56, "magnetic_order": "antiferromagnetic", "kind_of_order_is_decided_in_this_method": false}, "notes_on_the_results": {"notes": ["Within 1.5 eV of the Fermi level the density of states, per eV and atom and averaged over about 0.1 eV, is highest (1.05) at +1.00 eV. Within 1.5 eV of the Fermi level it is lowest (0.60) at +0.15 eV.", "The remaining notes are on the crystal's structure and ground state.", "The magnetic order is undecided, since the lowest states are too close to rank with confidence. Only some starts reach its moments, and DFT often gives such a metal moments that the real one lacks, so this one's may not be real."]}, "run_times": {"this_property": ["Our DFT code, r²SCAN single point with density of states, 4 runs (16 atoms, 6×6×6 k-mesh, 12×12×12 k-mesh for the density of states, spin-polarised): 3.9 to 7.9 min each on 16 vCPUs, summing to 21 min.", "Of these, the runs added for the analysis of the shells (methods run: r²SCAN) used 2.5 vCPU-hours.", "Of these, the runs added for the analysis of the Fermi level (methods run: r²SCAN) used 3.2 vCPU-hours.", "A calculation may also rest on runs that weren't added for it."]}}